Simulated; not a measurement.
{"formula": "Y2S3", "space_group": "P2_1/m", "property": "surface energy and band edges", "of": {"face": "(1 0 0)", "termination": "S, with 2 S at 0.44 Å and Y at 1.18 Å beneath it as cut"}, "method": {"name": "r²SCAN on a slab", "program": "dft"}, "notes": ["Those differ slightly, which adds to the error of any difference between the runs, and can by itself fail a check.", "The cut parts a slightly buckled plane of atoms, and a face that ends in the whole plane can have very different values.", "The cut breaks 14.1 Y–S (2.69 to 2.86 Å) bonds per nm², for the two new faces together.", "The slab is bare and stoichiometric. A learned potential (PET-OMat) chose its cut and starting positions, from which r²SCAN relaxed it, with its middle held.", "The remaining notes are on the crystal's structure and ground state.", "A real form can lie above another if it is made at high pressure or temperature. DFT can also misrank two forms, as r²SCAN puts rutile above anatase, and hcp Co above bcc.", "The gap in r²SCAN is typically 20 to 30% too narrow, by our tests."], "caution": "Some of these results are doubtful; see the notes after them.", "values": {"surface_energy_J_per_m2": null, "ionisation_energy_eV": null, "electron_affinity_eV": null}, "structure": {"cell": {"a": 10.201, "b": 4.033, "c": 17.646, "beta": 98.63}, "sites": [["Y", "2e", 0.013, 0.25, 0.101], ["Y", "2e", 0.3112, 0.25, 0.4798], ["Y", "2e", 0.3126, 0.25, 0.7796], ["Y", "2e", 0.3757, 0.25, 0.0699], ["Y", "2e", 0.6702, 0.25, 0.7185], ["Y", "2e", 0.9513, 0.25, 0.3852], ["S", "2e", 0.1323, 0.25, 0.9687], ["S", "2e", 0.1816, 0.25, 0.3184], ["S", "2e", 0.2306, 0.25, 0.6273], ["S", "2e", 0.4484, 0.25, 0.9248], ["S", "2e", 0.4928, 0.25, 0.2319], ["S", "2e", 0.5491, 0.25, 0.5757], ["S", "2e", 0.7897, 0.25, 0.8687], ["S", "2e", 0.8619, 0.25, 0.2177], ["S", "2e", 0.8844, 0.25, 0.5327]], "relaxed_in": "r²SCAN", "starting_structure": "a measured one from the Crystallography Open Database", "slab": {"atoms": 180, "thickness_A": 30.3, "surface_cell": {"a": 8.07, "b": 17.65, "gamma": 90.0}}}, "ground_state": {"method": "r²SCAN", "program": "dft", "energy_above_hull_meV_per_atom": 9, "magnetic_order": "none"}, "notes_on_the_results": {"notes": ["More than 3.5 Å below the face, neighbouring atoms move 0.9 Å against each other as the slab relaxes, so it may no longer be a piece of this crystal. So its figures are unreliable, and none is given as a value.", "The remaining notes are on the crystal's structure and ground state.", "The crystal lies 9 meV per atom above another structure of this formula, one built by analogy with a form of Tm₂S₃, in space group Ia-3."], "on_the_method": {"known_error": "None applies, since it gives no value."}}, "run_times": {"this_property": ["The learned potential PET-OMat, first guess at the structure, which DFT may not use (30 atoms): 14 s on 4 vCPUs (AMD EPYC).", "The learned potential PET-OMat, screening and relaxations of candidate slabs, 4 runs: from 68 s (at most 128 atoms, 1 face) to 7.8 min (at most 128 atoms, 14 faces) on 16 vCPUs (Intel Xeon), summing to 14 min.", "r²SCAN relaxation in a fixed cell, 6 runs (cell with vacuum): from 27 s (30 atoms, 8 k-points, 4 steps) to 3.5 min (180 atoms, 2 k-points, 11 steps) on 16 vCPUs (AMD EPYC), summing to 11 min.", "r²SCAN single point, 9 runs: from 21 s (60 atoms, 18 k-points) to 2.3 min (180 atoms, 6 k-points, cell with vacuum) on 16 vCPUs (AMD EPYC), summing to 8.2 min.", "r²SCAN single point, 3 runs (30 atoms): from 25 s (20 k-points) to 51 s (10 k-points, cell with vacuum) on 4 vCPUs (AMD EPYC), summing to 1.8 min.", "r²SCAN single point with band energies, 3 runs (cell with vacuum): from 80 s (60 atoms, 10 k-points, bands at 21 k-points) to 6.7 min (180 atoms, 3 k-points, bands at 9 k-points) on 16 vCPUs (AMD EPYC), summing to 14 min.", "r²SCAN single point with band energies, 2 runs (30 atoms, bands at 1 k-point): 19 s (15 k-points) and 20 s (18 k-points) on 4 vCPUs (AMD EPYC).", "HSE06 single point (30 atoms, 18 k-points): 19 s on 32 vCPUs (AMD EPYC).", "HSE06 single point (120 atoms, 2 k-points, cell with vacuum): 99 min on 32 vCPUs (AMD EPYC).", "HSE06 single point (30 atoms, 6 k-points, cell with vacuum): 6.6 min on 16 vCPUs (AMD EPYC).", "Together these used 68 vCPU-hours.", "These runs were for 3 cuts of its faces together."]}}